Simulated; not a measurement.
{"formula": "CuZnGaSe3", "space_group": "Cm", "property": "electronic permittivity and Born charges", "method": {"name": "HSE06 perturbation theory, with the ions held, on the structure from r²SCAN", "program": "dft", "known_error": "In our tests of HSE06 on 19 crystals without moments, the electronic permittivity was typically 2% from the measured one, and at worst 35% too low."}, "notes": ["The structure's stability wasn't tested in HSE06.", "The remaining notes are on the crystal's structure and ground state.", "r²SCAN puts Cu's and Ag's filled d levels too high, so such a compound's gap is typically 0.6 to 1.1 eV too narrow, and can close."], "caution": "Some of these results are doubtful; see the notes after them.", "values": {"electronic_permittivity": null, "refractive_index": null, "principal_refractive_indices": null, "birefringence": null, "reflectance_below_the_gap": null, "electronic_polarisability_Å3_per_formula_unit": null, "electronic_permittivity_tensor": null, "born_charges_e": null}, "structure": {"cell": {"a": 13.153, "b": 3.971, "c": 5.63, "beta": 115.33}, "sites": [["Cu", "2a", 0, 0, 0], ["Zn", "2a", 0.3358, 0, 0.3422], ["Ga", "2a", 0.6635, 0, 0.6838], ["Se", "2a", 0.1636, 0, 0.4212], ["Se", "2a", 0.4996, 0, 0.763], ["Se", "2a", 0.8347, 0, 0.0857]], "relaxed_in": "r²SCAN", "starting_structure": "a calculated one from the Materials Project"}, "ground_state": {"method": "r²SCAN", "program": "dft", "energy_above_hull_meV_per_atom": 15, "magnetic_order": "none"}, "notes_on_the_results": {"notes": ["The numbers that follow are only as calculated, and are too unsure to count as results. The response to a field didn't converge with the k-points of our usual mesh, and no finer one was run.", "Electronic permittivity ε∞, with the ions held: 6.81 along b, and from 6.94 to 6.98 in the plane of a and c, with a mean of 6.91. Well below the gap and above the vibrations, the mean gives a refractive index of 2.629, and the birefringence is 0.032.", "Born charges in e, as means over directions: Cu +0.89, Zn +2.10, Ga +2.65 (principal values +2.39, +2.64 and +2.91), Se1 −1.98 (principal values −2.53, −2.15 and −1.26), Se2 −1.72 (principal values −2.25, −1.62 and −1.30), Se3 −1.94 (principal values −2.31, −2.02 and −1.48).", "Where the gap without exact exchange is narrow or closed, as it is here, HSE06's electronic permittivity can be far off."]}, "run_times": {"this_property": ["HSE06 single point (6 atoms, 64 k-points): 32 s on 16 vCPUs (Intel Xeon).", "HSE06 DFPT permittivity and Born charges with their ground state (6 atoms, 64 k-points): 9.9 min on 16 vCPUs (AMD EPYC).", "Together these used 2.8 vCPU-hours."]}}